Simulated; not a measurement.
{"formula": "CrPSe2S2", "space_group": "C2/m", "property": "infrared spectrum", "method": {"name": "r²SCAN+rVV10, from the harmonic vibrations at Γ and the Born charges, with those charges from Berry phases, and with the electronic permittivity in HSE06", "program": "dft", "known_error": "In our tests of r²SCAN on 200 measured infrared and Raman lines of 41 crystals, half of the frequencies were within 1.6% and nine in ten within 7%, soft ones worst, but no intensity was compared with a measurement; none of those tests was on a magnet."}, "notes": ["In our tests HSE06's electronic permittivity was 5% below the measured one in MnO, and 7 to 25% below PBEsol+U's in four oxides.", "By symmetry, the optical modes are 10Ag + 8Bg, seen in Raman spectra alone; and 6Au + 9Bu, seen in infrared spectra alone.", "Only a few kinds of bond are examined in naming a mode's motion, so it may also stretch others.", "The lines are at their harmonic, transverse frequencies. Stability away from Γ wasn't calculated. Intensities are areas, averaged over directions and for a mole of the formula as it's written. A relative one has the largest as 100, and is null where symmetry forbids the line. Brackets give the direction of the field that is absorbed. Only the main shares of the kinetic energy are given.", "The remaining notes are on the crystal's structure and ground state.", "Without a U, the gap in r²SCAN+rVV10 of a compound with moments on an open d shell can be several times too narrow.", "r²SCAN+rVV10 can choose the wrong magnetic order, or give one to a crystal that really has none."], "values": {"infrared_active_lines": 15, "strongest_line_cm-1": 422, "its_intensity_km_per_mol": 557, "total_intensity_km_per_mol": 1586, "highest_polar_longitudinal_frequency_cm-1": 600, "lines": [{"frequency_cm-1": 79, "symmetry": "Bg", "relative_intensity": null, "raman_active": true, "kinetic_energy": "S 50%, Se 36%"}, {"frequency_cm-1": 93, "symmetry": "Ag", "relative_intensity": null, "raman_active": true, "kinetic_energy": "Se 41%, S 40%, P 19%"}, {"frequency_cm-1": 103, "symmetry": "Bg", "relative_intensity": null, "raman_active": true, "kinetic_energy": "S 52%, P 20%, Se 17%"}, {"frequency_cm-1": 117, "symmetry": "Ag", "relative_intensity": null, "raman_active": true, "kinetic_energy": "Se 88%"}, {"frequency_cm-1": 119, "symmetry": "Au (∥ b)", "relative_intensity": 0, "raman_active": false, "kinetic_energy": "S 83%"}, {"frequency_cm-1": 133, "symmetry": "Ag", "relative_intensity": null, "raman_active": true, "kinetic_energy": "Se 77%"}, {"frequency_cm-1": 138, "symmetry": "Bu (⊥ b)", "relative_intensity": 0, "raman_active": false, "kinetic_energy": "Se 72%, S 16%"}, {"frequency_cm-1": 141, "symmetry": "Bg", "relative_intensity": null, "raman_active": true, "kinetic_energy": "S 52%, Cr 26%, Se 22%"}, {"frequency_cm-1": 143, "symmetry": "Bu (⊥ b)", "relative_intensity": 3, "raman_active": false, "kinetic_energy": "Se 83%"}, {"frequency_cm-1": 153, "symmetry": "Bg", "relative_intensity": null, "raman_active": true, "kinetic_energy": "Se 83%"}, {"frequency_cm-1": 161, "symmetry": "Au (∥ b)", "relative_intensity": 0, "raman_active": false, "kinetic_energy": "Se 91%"}, {"frequency_cm-1": 162, "symmetry": "Ag", "relative_intensity": null, "raman_active": true, "kinetic_energy": "Se 81%"}, {"frequency_cm-1": 186, "symmetry": "Bu (⊥ b)", "relative_intensity": 0, "raman_active": false, "kinetic_energy": "S 66%, Se 32%"}, {"frequency_cm-1": 193, "symmetry": "Bu (⊥ b)", "relative_intensity": 3, "raman_active": false, "kinetic_energy": "Se 43%, S 26%, Cr 25%"}, {"frequency_cm-1": 195, "symmetry": "Au (∥ b)", "relative_intensity": 0, "raman_active": false, "kinetic_energy": "S 52%, P 25%"}, {"frequency_cm-1": 204, "symmetry": "Ag", "relative_intensity": null, "raman_active": true, "kinetic_energy": "S 54%, Se 44%"}, {"frequency_cm-1": 210, "symmetry": "Bg", "relative_intensity": null, "raman_active": true, "kinetic_energy": "S 56%, P 20%, Se 20%"}, {"frequency_cm-1": 232, "symmetry": "Bg", "relative_intensity": null, "raman_active": true, "kinetic_energy": "Cr 80%, Se 20%"}, {"frequency_cm-1": 247, "symmetry": "Ag", "relative_intensity": null, "raman_active": true, "kinetic_energy": "Cr 77%, Se 17%"}, {"frequency_cm-1": 247, "symmetry": "Au (∥ b)", "relative_intensity": 30, "raman_active": false, "kinetic_energy": "Cr 67%, Se 25%"}, {"frequency_cm-1": 258, "symmetry": "Bu (⊥ b)", "relative_intensity": 21, "raman_active": false, "kinetic_energy": "Cr 74%, Se 23%"}, {"frequency_cm-1": 265, "symmetry": "Au (∥ b)", "relative_intensity": 0, "raman_active": false, "kinetic_energy": "S 89%"}, {"frequency_cm-1": 282, "symmetry": "Ag", "relative_intensity": null, "raman_active": true, "kinetic_energy": "S 91%"}, {"frequency_cm-1": 302, "symmetry": "Ag", "relative_intensity": null, "raman_active": true, "kinetic_energy": "S 39%, P 30%, Se 29%"}, {"frequency_cm-1": 304, "symmetry": "Bu (⊥ b)", "relative_intensity": 26, "raman_active": false, "kinetic_energy": "S 43%, P 28%, Se 27%"}, {"frequency_cm-1": 326, "symmetry": "Bg", "relative_intensity": null, "raman_active": true, "kinetic_energy": "Cr 53%, S 44%"}, {"frequency_cm-1": 338, "symmetry": "Bu (⊥ b)", "relative_intensity": 13, "raman_active": false, "kinetic_energy": "Cr 52%, S 45%"}, {"frequency_cm-1": 422, "symmetry": "Bu (⊥ b)", "relative_intensity": 100, "raman_active": false, "kinetic_energy": "P 80%"}, {"frequency_cm-1": 432, "symmetry": "Ag", "relative_intensity": null, "raman_active": true, "kinetic_energy": "P 77%"}, {"frequency_cm-1": 512, "symmetry": "Ag", "relative_intensity": null, "raman_active": true, "kinetic_energy": "S 52%, P 47%", "motion": "stretches P–S"}, {"frequency_cm-1": 520, "symmetry": "Bu (⊥ b)", "relative_intensity": 19, "raman_active": false, "kinetic_energy": "P 50%, S 48%", "motion": "stretches P–S"}, {"frequency_cm-1": 576, "symmetry": "Bg", "relative_intensity": null, "raman_active": true, "kinetic_energy": "P 60%, S 38%", "motion": "stretches P–S"}, {"frequency_cm-1": 583, "symmetry": "Au (∥ b)", "relative_intensity": 68, "raman_active": false, "kinetic_energy": "P 60%, S 40%", "motion": "stretches P–S"}]}, "structure": {"cell": {"a": 11.299, "b": 7.524, "c": 6.19, "beta": 91.71}, "sites": [["Cr", "4g", 0, 0.2436, 0], ["P", "4i", 0.2017, 0, 0.8396], ["Se", "4i", 0.1282, 0, 0.172], ["Se", "4i", 0.3985, 0, 0.7896], ["S", "8j", 0.1352, 0.2276, 0.7098]], "relaxed_in": "r²SCAN+rVV10", "starting_structure": "a calculated one from the Open Quantum Materials Database"}, "ground_state": {"method": "r²SCAN+rVV10", "program": "dft", "energy_above_hull_meV_per_atom": 0, "magnetic_order": "antiferromagnetic"}, "notes_on_the_results": {"notes": ["The Born charges, as means over directions and each element's atoms, are 1.74 for Cr, 2.61 for P, −0.93 for Se and −1.24 for S. A line's dipole needn't follow from the mean Born charges, since their principal values run from 0.72 to 2.63 for Cr, from 0.62 to 4.51 for P, from −2.66 to 0.06 for Se and from −2.03 to −0.46 for S."]}, "run_times": {"this_property": ["r²SCAN+rVV10 finite-difference Γ-point phonons with their ground state (24 atoms, 48 k-points, spin-polarised): 15 min on 16 vCPUs (Intel Xeon).", "r²SCAN+rVV10 single point with Berry-phase polarisation, 22 runs (24 atoms, 108 k-points, spin-polarised): 27 s to 4.0 min each on 16 vCPUs, summing to 43 min.", "HSE06 single point (24 atoms, 18 k-points, spin-polarised): 2.0 min on 16 vCPUs (Intel Xeon).", "HSE06 DFPT permittivity and Born charges with their ground state (24 atoms, 18 k-points, further k-points of its own for the field's response, spin-polarised): 24 min on 32 vCPUs (Intel Xeon).", "Together these used 29 vCPU-hours."]}}